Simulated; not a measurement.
{"formula": "MgCdGe2P4", "space_group": "I-4", "property": "second-order optical susceptibility", "method": {"name": "r²SCAN perturbation theory to third order, for the electrons at low frequency with the ions held", "program": "The DFT code, with our own scripts for the figures over directions", "known_error": "In our tests on 17 crystals with gaps over 1.5 eV in r²SCAN, a main entry was typically 15% from the one measured with infrared light and at worst 3 times it, in NaNO₂, and small entries were far rougher."}, "notes": ["The response has local fields but no excitons, and keeps r²SCAN's own gap, which is about 1.8 eV on its k-mesh, though a mesh can miss the band edges.", "d is half of χ⁽²⁾, in Voigt's notation with x, y and z along a, b and c. Symmetry, and Kleinman's at low frequency, gives the entries that aren't listed, and all change sign in the inverted crystal.", "A powder's d is Kurtz and Perry's root mean square over orientations, which ignores phase matching. The largest d is a size, without its sign.", "The remaining notes are on the crystal's structure and ground state.", "The gap in r²SCAN is typically 20 to 30% too narrow, by our tests."], "structure": {"cell": {"a": 5.76, "c": 10.725}, "sites": [["Mg", "2a", 0, 0, 0], ["Cd", "2c", 0, 0.5, 0.25], ["Ge", "2b", 0, 0, 0.5], ["Ge", "2d", 0, 0.5, 0.75], ["P", "8g", 0.218, 0.2529, 0.6233]], "relaxed_in": "r²SCAN", "starting_structure": "a calculated one from the Open Quantum Materials Database"}, "values": {"powder_d_pm_per_V": 72.2, "largest_d_with_pump_and_harmonic_polarised_alike_pm_per_V": 98.7, "light_polarised_for_that_d": "at θ = 55° from z and φ = 44° from x", "d_pm_per_V": {"d14": 85.4, "d31": 3.83}, "refractive_indices_for_light_polarised": {"across c": 3.066, "along c": 3.111}, "miller_ratio_pm_per_V": 0.118}, "ground_state": {"method": "r²SCAN", "program": "dft", "energy_above_hull_meV_per_atom": 0, "magnetic_order": "none"}, "notes_on_the_results": {"notes": ["Miller's ratio is the powder's d over the cube of the mean linear susceptibility. The run bounds its own numerical error at 0.01 pm/V in an entry of d."]}, "run_times": {"this_property": ["r²SCAN DFPT Raman tensors and χ⁽²⁾ with their ground state (8 atoms, 4×4×4 k-mesh, 9×9×9 k-mesh for the density and further k-points of its own for the field's response): 3.3 min on 16 vCPUs (AMD EPYC)."]}}